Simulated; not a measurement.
{"material": "amorphous Hf₄₈Zr₂₉La₂₃ oxide", "family": "amorphous high-κ oxides", "design": {"base": "Hf", "second": "Zr", "second_percent": 29, "third": "La", "third_percent": 23, "fourth": null, "fourth_percent": 0, "nitrogen": 0}, "nominal_atomic_percent": {"Hf": 16.64, "La": 7.97, "O": 65.34, "Zr": 10.05}, "method": "One cell of this glass, which learned potentials quenched from the melt and DFT then relaxed. One cell's values scatter about the glass's. Springs kept the hot anions from pairing. So fast a quench leaves more disorder than a real glass has, and the composition may really crystallise or unmix. VASP then calculated the cells in r²SCAN+rVV10 at one k-point, without spin. A cell counts as relaxed if no force is over 0.15 eV/Å. A learned potential proposes how the ions follow a strain or a field, and directions in which it slides are pinned. That can leave one cell's modulus a fifth too high. The moduli are Voigt's averages, an upper bound. Neighbours are counted within 1.32 times the cation's usual distance to its three nearest anions, and their means are over the cations. The mean bond length averages each kind of bond's median. The formation energy is from the elements' crystals and molecules, whose runs had their own cutoff and k-meshes, with no correction. The electrons' responses are plain r²SCAN's. The spectrum is of independent electrons on a finer mesh, with the empty bands raised by HSE06's shift. Tauc's line is fitted where α is 30,000 to 200,000 per cm, and no gap is given where it ends well below the cells' lowest transitions. The index is at 633 nm, from ε∞ in a finite field, with that spectrum's dispersion.", "check_against_measurements": {"summary": "Against measurements on dense films and bulk glasses of oxides and oxynitrides, this method's mean error, and its root-mean-square error in a change, were: density 1% low and 5% (45 cases); Young's modulus 18% low and 21% (29 cases); index 1% high and 3% (34 cases); dielectric constant κ 3% low and 37% (76 cases); Tauc gap 13% low and 23% (31 cases, and 1 with no value). Over amorphous materials of all sorts, they were 1% high and 2% for 50 bond lengths, and 1% high and 13% for 53 coordination numbers. No formation energy or thermal conductivity was compared.", "properties": {"density": {"bar": "met", "least_change_taken_as_resolved": "12%"}, "Young's modulus": {"bar": "missed, with an error in a change of 21% (23% among films), against a bar of 11% and 64% for predicting no change", "least_change_taken_as_resolved": "26%"}, "refractive index": {"bar": "missed, with an error in a change of 4.1% among films, against a bar of 3.5% and 19% for predicting no change", "least_change_taken_as_resolved": "7%"}, "dielectric constant κ": {"bar": "missed, with an error in a change of 37% (45% among films), against a bar of 15% and 90% for predicting no change", "least_change_taken_as_resolved": "57%"}, "Tauc gap": {"bar": "missed, with an error in a change of 23%, against a bar of 9% and 39% for predicting no change", "least_change_taken_as_resolved": "26%"}, "mean bond length": {"bar": "missed, with an error in a change of 2.7% among films, against a bar of 2% and 22% for predicting no change", "least_change_taken_as_resolved": "4%"}, "mean coordination number": {"bar": "missed, with an error in a change of 13% (15% among films), against a bar of 10% and 69% for predicting no change", "least_change_taken_as_resolved": "17%"}}}, "atoms_in_the_cell": {"Hf": 17, "La": 8, "O": 66, "Zr": 10}, "density_g_per_cm3": 7.27, "youngs_modulus_gpa": 132.405, "mean_coordination": 6.457, "mean_bond_length_angstrom": 2.195, "formation_energy_ev_per_atom": -3.707, "static_dielectric_constant": 18.567, "refractive_index": 2.074, "tauc_gap_ev": 5.144, "bulk_modulus_gpa": 122.913, "shear_modulus_gpa": 50.136, "electronic_dielectric_constant": 4.171, "hse06_gap_between_levels_at_gamma_ev": 4.937, "failures": [], "structure_from_the_learned_potential": {"cubic_cell_side_angstrom": 11.208, "positions_angstrom": {"Hf": [[2.451, 7.224, 1.57], [8.464, 3.579, 1.471], [3.435, 2.292, 9.816], [0.599, 3.127, 3.326], [1.212, 7.079, 4.75], [9.449, 4.39, 8.86], [1.333, 4.272, 6.38], [4.102, 0.771, 2.332], [4.334, 5.283, 9.762], [4.024, 6.573, 6.738], [3.398, 9.16, 4.407], [6.554, 8.078, 5.499], [7.525, 6.224, 10.939], [10.74, 10.234, 8.099], [0.52, 1.988, 8.451], [8.587, 10.78, 5.362], [6.669, 9.301, 8.343]], "La": [[5.246, 0.94, 6.555], [9.266, 8.096, 2.598], [5.693, 6.247, 2.886], [10.978, 1.098, 0.565], [11.091, 5.429, 0.637], [1.207, 0.226, 4.801], [8.049, 1.266, 9.276], [3.213, 9.906, 8.029]], "O": [[10.75, 3.517, 7.268], [5.633, 3.231, 6.124], [1.233, 9.015, 8.485], [7.632, 1.377, 5.58], [8.416, 1.573, 0.484], [9.223, 5.374, 2.475], [2.899, 4.152, 10.76], [0.547, 6.469, 6.896], [5.864, 10.775, 1.269], [1.469, 1.605, 10.194], [10.228, 8.07, 8.748], [1.495, 7.028, 10.957], [7.743, 7.78, 7.201], [8.263, 10.267, 3.503], [5.231, 5.434, 7.937], [5.032, 3.906, 2.987], [2.955, 7.262, 3.562], [3.493, 10.692, 5.763], [7.827, 7.162, 4.22], [5.497, 6.61, 10.637], [10.165, 0.772, 5.162], [2.796, 5.405, 5.689], [9.834, 0.976, 7.705], [5.023, 9.377, 9.635], [11.013, 5.501, 9.387], [5.072, 3.43, 9.548], [1.053, 0.245, 7.477], [10.288, 7.262, 4.827], [9.875, 9.487, 6.367], [2.998, 6.427, 8.585], [6.904, 10.013, 6.171], [2.075, 3.249, 8.035], [10.697, 10.552, 10.122], [1.33, 2.656, 5.222], [9.023, 5.461, 6.649], [8.91, 10.109, 0.972], [6.908, 4.88, 1.17], [7.6, 2.197, 2.752], [7.716, 5.5, 8.976], [1.584, 4.429, 2.095], [5.698, 6.192, 5.57], [9.376, 7.253, 0.263], [0.541, 7.173, 2.414], [10.483, 3.229, 1.577], [5.145, 8.36, 7.144], [0.378, 1.185, 2.786], [2.985, 10.543, 2.972], [5.286, 8.595, 4.046], [6.908, 7.68, 1.421], [3.763, 0.925, 8.437], [5.36, 1.068, 3.834], [2.76, 8.027, 6.078], [3.777, 8.596, 1.064], [8.066, 3.159, 7.686], [2.816, 2.225, 2.869], [4.008, 1.881, 0.573], [1.199, 9.116, 4.454], [7.595, 4.326, 4.859], [8.948, 4.549, 10.919], [6.336, 0.103, 8.373], [0.389, 5.076, 4.559], [9.93, 3.297, 4.331], [7.353, 8.348, 10.112], [8.577, 10.132, 8.8], [3.835, 5.788, 1.43], [10.192, 2.619, 9.695]], "Zr": [[6.252, 2.911, 4.186], [9.363, 2.403, 6.056], [9.421, 5.327, 4.462], [9.707, 7.41, 6.854], [9.266, 9.038, 10.444], [7.618, 0.244, 1.909], [1.06, 7.053, 8.94], [3.405, 3.769, 1.581], [5.542, 8.778, 0.253], [6.858, 4.767, 6.937]]}}, "structure_relaxed_by_dft": {"cubic_cell_side_angstrom": 11.177, "positions_angstrom": {"Hf": [[2.434, 7.111, 1.562], [8.455, 3.574, 1.464], [3.371, 2.326, 9.754], [0.651, 3.144, 3.293], [1.241, 7.025, 4.756], [9.419, 4.381, 8.82], [1.32, 4.247, 6.36], [4.084, 0.755, 2.295], [4.222, 5.353, 9.91], [4.026, 6.526, 6.787], [3.395, 9.104, 4.361], [6.548, 8.011, 5.499], [7.516, 6.225, 10.916], [10.711, 10.203, 8.052], [0.491, 1.965, 8.396], [8.565, 10.752, 5.369], [6.656, 9.269, 8.323]], "La": [[5.246, 0.92, 6.507], [9.263, 8.049, 2.589], [5.609, 6.301, 2.826], [10.955, 1.101, 0.547], [11.064, 5.395, 0.597], [1.184, 0.211, 4.772], [8.065, 1.239, 9.261], [3.218, 9.899, 7.992]], "O": [[10.703, 3.489, 7.215], [5.566, 3.226, 6.127], [1.242, 9.016, 8.453], [7.567, 1.35, 5.569], [8.406, 1.603, 0.504], [9.231, 5.365, 2.462], [2.685, 4.123, 10.708], [0.566, 6.459, 6.866], [5.828, 10.783, 1.308], [1.462, 1.536, 10.122], [10.211, 8.059, 8.719], [1.503, 7.035, 10.91], [7.741, 7.747, 7.184], [8.256, 10.242, 3.506], [5.168, 5.371, 8.029], [4.98, 3.962, 2.976], [2.999, 7.146, 3.527], [3.499, 10.636, 5.705], [7.803, 7.06, 4.222], [5.531, 6.683, 10.589], [10.106, 0.814, 5.138], [2.788, 5.389, 5.705], [9.799, 0.96, 7.659], [4.992, 9.37, 9.625], [10.98, 5.497, 9.329], [5.0, 3.528, 9.776], [1.049, 0.244, 7.402], [10.274, 7.213, 4.808], [9.865, 9.451, 6.323], [2.99, 6.468, 8.607], [6.882, 9.953, 6.158], [2.054, 3.243, 8.02], [10.664, 10.548, 10.069], [1.361, 2.641, 5.188], [9.024, 5.434, 6.683], [8.896, 10.118, 0.961], [6.915, 4.893, 1.196], [7.557, 2.221, 2.763], [7.691, 5.511, 8.949], [1.648, 4.552, 2.127], [5.702, 6.122, 5.612], [9.372, 7.232, 0.25], [0.528, 7.173, 2.367], [10.506, 3.247, 1.557], [5.145, 8.305, 7.146], [0.37, 1.187, 2.779], [2.961, 10.516, 2.951], [5.296, 8.54, 4.034], [6.926, 7.683, 1.427], [3.768, 0.974, 8.372], [5.292, 1.122, 3.828], [2.791, 7.983, 6.036], [3.821, 8.481, 1.164], [8.018, 3.141, 7.715], [2.767, 2.239, 2.82], [3.922, 1.838, 0.543], [1.225, 9.049, 4.42], [7.677, 4.158, 4.983], [8.918, 4.532, 10.872], [6.326, 0.089, 8.357], [0.4, 5.046, 4.549], [9.936, 3.284, 4.26], [7.348, 8.366, 10.102], [8.571, 10.09, 8.747], [3.881, 5.726, 1.141], [10.179, 2.61, 9.668]], "Zr": [[6.182, 2.942, 4.186], [9.259, 2.451, 5.978], [9.392, 5.292, 4.45], [9.7, 7.373, 6.829], [9.259, 9.028, 10.417], [7.608, 0.263, 1.935], [1.052, 7.056, 8.914], [3.388, 3.734, 1.52], [5.538, 8.774, 0.258], [6.803, 4.753, 7.008]]}}, "run_times": ["melt and quench on the learned potential PET-MAD-S 1.6 (with VASP's single points, to correct its pressure), 6 runs (98 to 101 atoms): 4,096 to 18,028 s each on 4 vCPUs (AMD EPYC, Intel Xeon).", "r²SCAN+rVV10 relaxation in VASP, 6 runs (98 to 101 atoms): 769 to 5,463 s each on 16 vCPUs (AMD EPYC, Intel Xeon).", "r²SCAN response to a field in VASP, 4 runs (98 to 101 atoms): 1,877 to 3,879 s each on 16 vCPUs (AMD EPYC, Intel Xeon).", "r²SCAN+rVV10 force constants in VASP, 4 runs (98 to 101 atoms): 734 to 1,365 s each on 16 vCPUs (AMD EPYC, Intel Xeon).", "r²SCAN+rVV10 elastic constants in VASP, 6 runs (98 to 101 atoms): 1,213 to 2,364 s each on 16 vCPUs (AMD EPYC, Intel Xeon).", "HSE06 levels in VASP, 4 runs (98 to 101 atoms): 311 to 675 s each on 16 vCPUs (AMD EPYC, Intel Xeon).", "r²SCAN optical spectrum in VASP, 4 runs (98 to 101 atoms): 1,131 to 2,280 s each on 16 vCPUs (AMD EPYC, Intel Xeon)."]}